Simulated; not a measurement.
{"formula": "LiTbS2", "space_group": "R-3m", "property": "orbital make-up of the electronic states", "method": {"name": "r²SCAN, with Löwdin's projections of the states", "program": "our DFT code", "known_error": "In our tests on 61 crystals, our DFT code and VASP agreed within 0.05 eV on a centre and 1 point on a share nine times in ten, but another choice of orbitals often changes a share by 10 to 60% of itself, and typically moves a centre by 0.1 eV, or by 0.3 for an early metal's d and 0.7 for a metal's p."}, "notes": ["Our DFT code projects the states on free atoms' orbitals, made orthogonal by Löwdin's method, and our own script averages over energy, so counts and shares are approximate.", "A shell's centre is the mean energy of the middle 80% of its filled states, over all its element's atoms, and its marks are the means around their 10% and 90% points. Its count includes its share of the bonds, so a formally empty shell has one too.", "Energies are from the valence-band top, and states are counted down to −17 eV. A shell may have gaps between its marks, so its centre is a mean and needn't be a level. Weight in a distant band can pull a mark far out, and the centre too.", "The shares of the highest filled and the lowest empty state are means over any states that are degenerate with them. Those within 0.3 eV can differ, since a flatter band nearby can outweigh that state.", "The rest of the states lies in shells that aren't named, such as most elements' outer s, or in no orbital, as between the atoms. Most metals' empty p shells aren't projected on, so their neighbours' counts and shares take in part of that weight.", "The d shell of Tb is wide enough to take in part of the neighbours' states, so its weight in the filled states can be too high.", "The remaining notes are on the crystal's structure and ground state.", "Tb is calculated as trivalent, with its 4f electrons held in the core, so their moment and levels are left out. Its PAW file is pslibrary's, regenerated with an added f projector that was set by agreement with VASP.", "The gap in r²SCAN is usually too narrow, but the 4f levels that are left out, above all Pr's and Tb's, can really lie inside a wide gap, and make the real one narrower still."], "caution": "The crystal's structure or ground state is in some doubt; see the notes after the results.", "structure": {"cell": {"a": 3.925, "c": 18.534}, "sites": [["Li", "3a", 0, 0, 0], ["Tb", "3b", 0, 0, 0.5], ["S", "6c", 0, 0, 0.2501]], "relaxed_in": "r²SCAN", "starting_structure": "a calculated one from the Materials Project"}, "values": {"filled_shells": {"Tb 5d": {"electrons_per_atom": 1.8, "centre_eV": null, "lower_mark_eV": null, "upper_mark_eV": -1.2}, "S 3p": {"electrons_per_atom": 4.9, "centre_eV": -1.77, "lower_mark_eV": -3.0, "upper_mark_eV": -0.7}}, "shares_within_0.3_eV_of_the_valence_band_top_percent": {"S 3p": 96, "Tb 5d": 1, "the rest": 2}, "shares_within_0.3_eV_of_the_conduction_band_bottom_percent": {"Tb 5d": 80, "S 3p": 10, "the rest": 9}, "shares_of_the_highest_filled_state_percent": {"S 3p": 98, "the rest": 2}, "shares_of_the_lowest_empty_state_percent": {"Tb 5d": 82, "S 3p": 9, "the rest": 9}}, "ground_state": {"method": "r²SCAN", "program": "our DFT code", "energy_above_hull_meV_per_atom": 0, "magnetic_order_without_4f_moments": "none"}, "notes_on_the_results": {"notes": ["Part of Tb 5d lies far down, among the s bands, which pull its lower mark down to −11.5 eV, and can pull its centre too, which comes out at −3.18 eV, so neither is given as a value.", "The remaining notes are on the crystal's structure and ground state.", "Learned potentials relaxed some other structures of this formula and put them higher, and DFT didn't calculate them, so one may still be lower."]}, "run_times": {"this_property": ["Our DFT code, r²SCAN single point with density of states (4 atoms, 8×8×8 k-mesh, 17×17×17 k-mesh for the density of states): 8 s on 4 vCPUs (AMD EPYC)."]}}